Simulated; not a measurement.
{"formula": "ZrCu3", "space_group": "Pmmn", "property": "electric field gradients and quadrupole couplings", "method": {"name": "r²SCAN", "program": "dft", "known_error": "In our tests on 74 crystals, 83 quadrupole couplings of various elements lay typically 10% from the measured ones, and within 25% four times in five, though small ones can be far off."}, "notes": ["The gradients are for atoms at rest. Vzz is the tensor's principal value of largest size. A coupling is the size of eQVzz/h, for the isotope's tabulated quadrupole moment Q (Stone, IAEA, INDC(NDS)-0833, 2021). A site's number counts its element's sites in the structure's order."], "caution": "Some of these results are doubtful; see the notes after them.", "structure": {"origin_choice": 2, "cell": {"a": 4.432, "b": 5.701, "c": 4.493}, "sites": [["Zr", "2a", 0.25, 0.25, 0.1586], ["Cu", "2b", 0.25, 0.75, 0.1974], ["Cu", "4e", 0.25, 0.5108, 0.6626]], "relaxed_in": "r²SCAN", "starting_structure": "a calculated one from the Alexandria database"}, "values": {"sites": {"Zr": {"Vzz_1e21_V_per_m2": 5.26, "asymmetry": 0.43, "isotope": "91Zr", "quadrupole_coupling_size_MHz": 22.4, "highest_NQR_line_MHz": 6.49}, "Cu1": {"Vzz_1e21_V_per_m2": 1.85, "asymmetry": 0.86, "Vzz_axis": "along a", "isotope": "63Cu", "quadrupole_coupling_size_MHz": 9.83, "highest_NQR_line_MHz": 5.49}, "Cu2": {"Vzz_1e21_V_per_m2": -1.28, "asymmetry": 0.81, "Vzz_axis": "along a", "isotope": "63Cu", "quadrupole_coupling_size_MHz": 6.8, "highest_NQR_line_MHz": 3.75}}}, "ground_state": {"method": "r²SCAN", "program": "dft", "energy_above_hull_meV_per_atom": 45, "magnetic_order": "none"}, "notes_on_the_results": {"notes": ["By Löwdin's projections, Cu1's d orbitals hold 9.69 electrons, and dxy + dx²−y² − (dxz + dyz)/2 − dz² is +0.01, with z along the axis of Vzz; Cu2's d orbitals hold 9.68 electrons, and dxy + dx²−y² − (dxz + dyz)/2 − dz² is 0.00, with z along the axis of Vzz. These counts move charge from anions to cations, so they compare only between sites with like neighbours, and to about 0.03 electron. A positive imbalance makes Vzz more positive, but uneven p orbitals, which aren't counted, often outweigh it.", "At Zr, a coarser mesh of k-points may change the gradient by up to a quarter, or by 0.04 × 10²¹ V/m² where it is small.", "Where the asymmetry is near 1, Vzz's sign and axis say little.", "The remaining notes are on the crystal's structure and ground state.", "Learned potentials relaxed some other structures of this formula and put them higher, and DFT didn't calculate them, so one may still be lower."]}, "run_times": {"this_property": ["r²SCAN single point with electric field gradients, 2 runs (8 atoms): 15 s (1,600 k-points) and 30 s (3,380 k-points) on 16 vCPUs (AMD EPYC).", "r²SCAN single point (8 atoms, 756 k-points): 42 s on 4 vCPUs (AMD EPYC).", "Together these used 15 vCPU-minutes."]}}